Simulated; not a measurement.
{"formula": "GeSi", "space_group": "C2/m", "property": "Bader charges", "method": {"name": "r²SCAN, with Bader's analysis of the density", "program": "our DFT code", "known_error": "In our tests on over 100 crystals, our DFT code's and VASP's mean charges of an element differed by 0.01 e in the median, and by about 0.3 e at most, in perchlorates, where our DFT code's match a calculation with all the electrons."}, "notes": ["Sites are numbered by element in the order of the structure's list, and are given only where an element's atoms differ by 0.05 e or more.", "A Bader charge is not an oxidation state: in a salt it's usually smaller, and in an alloy it also counts how the atoms share the space.", "Our own script averages the atoms' charges, and gives any maximum of the density on a bond between two like atoms of a non-metal or metalloid to those atoms.", "The remaining notes are on the crystal's structure and ground state.", "The gap in r²SCAN is typically 20 to 30% too narrow, by our tests."], "caution": "The crystal's structure or ground state is in some doubt; see the notes after the results.", "structure": {"cell": {"a": 17.683, "b": 3.921, "c": 7.574, "beta": 90.63}, "sites": [["Ge", "4i", 0.0582, 0, 0.4116], ["Ge", "4i", 0.2753, 0, 0.7477], ["Ge", "4i", 0.3703, 0, 0.9853], ["Si", "4i", 0.0568, 0, 0.0824], ["Si", "4i", 0.3022, 0, 0.2536], ["Si", "4i", 0.368, 0, 0.521]], "relaxed_in": "r²SCAN", "starting_structure": "a calculated one from the Open Quantum Materials Database"}, "values": {"mean_charges_e": {"Ge": -0.27, "Si": 0.27}, "charges_of_unlike_sites_e": {"Ge1": -0.22, "Ge2": -0.31, "Ge3": -0.29, "Si1": 0.23, "Si2": 0.34, "Si3": 0.25}, "mean_basin_volumes_Å3": {"Ge": 23.6, "Si": 20.1}}, "ground_state": {"method": "r²SCAN", "program": "our DFT code", "energy_above_hull_meV_per_atom": 54, "magnetic_order": "none"}, "notes_on_the_results": {"notes": ["The remaining notes are on the crystal's structure and ground state.", "Another structure of this formula, one from the Materials Project in space group P2_1, lies 46 meV per atom below the crystal."]}, "run_times": {"this_property": ["Our DFT code, r²SCAN single point with Bader charges (12 atoms, 160 k-points): 32 s on 4 vCPUs (Intel Xeon)."]}}